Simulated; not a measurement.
{"formula": "Ni2MnIrO8", "space_group": "Cmmm", "property": "Mössbauer parameters", "of": {"nucleus": "193Ir"}, "method": {"name": "r²SCAN", "program": "dft", "known_error": "These runs use the DFT code's usual PAW data, as the ground state did."}, "notes": ["The hyperfine field rests on the calculated magnetic order, leaves out its orbital and dipolar parts, which can be as large, and isn't given as a value. It has hardly been tested at this nucleus, and may be several times off.", "Spin–orbit coupling is left out, which can move the gradients at and beside Ir. In our tests it moved some heavy elements' by next to nothing, and Bi's in Bi₂Se₃ by over half.", "The gradients are those of the magnetic state, whose order, uneven filling of the orbitals or slight distortion can give a site a gradient or an asymmetry that the structure's symmetry forbids.", "The remaining notes are on the crystal's structure and ground state.", "r²SCAN+U can choose the wrong magnetic order, or give one to a crystal that really has none."], "caution": "The crystal's structure or ground state is in some doubt; see the notes after the results.", "values": {"sites": {"Ir": {"isomer_shift_mm_per_s": 0.96, "quadrupole_splitting_mm_per_s": -3.46, "Vzz_1e21_V_per_m2": -22.4, "asymmetry": 0.1, "Vzz_axis": "along c", "contact_hyperfine_field_T": null}}}, "structure": {"cell": {"a": 6.232, "b": 6.453, "c": 5.949}, "sites": [["Ni", "4k", 0, 0, 0.2443], ["Mn", "2b", 0.5, 0, 0], ["Ir", "2c", 0.5, 0, 0.5], ["O", "4g", 0.2068, 0, 0], ["O", "4h", 0.2052, 0, 0.5], ["O", "8n", 0, 0.3114, 0.2464]], "relaxed_in": "r²SCAN+U (U = 2.4 eV on Ni and 1.7 eV on Mn)", "starting_structure": "a calculated one from the Alexandria database"}, "ground_state": {"method": "r²SCAN+U", "program": "dft", "energy_above_hull_meV_per_atom": 98, "magnetic_order": "ferrimagnetic"}, "notes_on_the_results": {"notes": ["The parameters are for atoms at rest. Velocities are for the γ ray of 73 keV. They are calculated without the U, on the structure and in the magnetic order that r²SCAN+U gave. The splitting has the sign of eQVzz, for the ground level's tabulated quadrupole moment Q of +751 mb (Stone, IAEA, INDC(NDS)-0833, 2021).", "At Ir the calculation gives a contact hyperfine field of −10.9 T, counted as positive along the crystal's net spin moment.", "By Löwdin's projections in the DFT code, Ir's d orbitals hold 6.61 electrons, and dxy + dx²−y² − (dxz + dyz)/2 − dz² is −0.25, with z along the axis of Vzz. These counts move charge from anions to cations, so they compare only between sites with like neighbours, and to about 0.03 electron. A positive imbalance makes Vzz more positive, but uneven p orbitals, which aren't counted, often outweigh it.", "The isomer shift is against Ir metal, from the density at the nucleus by a straight line that is fitted to the measured shifts of 7 sites. So few sites make the known error itself unsure, and five of them are complex ions, which we calculated in salts of our own choice.", "The remaining notes are on the crystal's structure and ground state.", "Against the structure on which the magnetic orders were first compared, the lowest one's relaxation shifts atoms by up to 0.06 Å.", "The electrons with a U may settle in several states, and this is the lowest that a search found in this cell.", "The crystal comes out as a metal with its U, which suits insulators: a U favours moments, and an order of charges or orbitals that would open a gap can be missed."]}, "run_times": {"this_property": ["r²SCAN single point with electric field gradients (12 atoms, 1,568 k-points, spin-polarised): 55 s on 16 vCPUs (Intel Xeon).", "r²SCAN single point with electric field gradients on a coarser k-mesh as a check (12 atoms, 768 k-points, spin-polarised): 65 s on 4 vCPUs (Intel Xeon).", "r²SCAN single point (12 atoms, 72 k-points, spin-polarised): 24 s on 4 vCPUs (AMD EPYC).", "r²SCAN single point, 2 runs (12 atoms, 768 k-points, spin-polarised): 40 to 42 s each on 16 vCPUs (AMD EPYC).", "Together these used 42 vCPU-minutes."]}}